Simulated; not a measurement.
{"formula": "K3Y2NpTe6", "space_group": "C2/m", "property": "orbital make-up of the electronic states", "method": {"name": "r²SCAN+rVV10, with Löwdin's projections of the states", "program": "our DFT code", "known_error": "In our tests on 61 crystals, our DFT code and VASP agreed within 0.05 eV on a centre and 1 point on a share nine times in ten, but another choice of orbitals often changes a share by 10 to 60% of itself, and typically moves a centre by 0.1 eV, or by 0.3 for an early metal's d and 0.7 for a metal's p."}, "notes": ["Our DFT code projects the states on free atoms' orbitals, made orthogonal by Löwdin's method, and our own script averages over energy, so counts and shares are approximate.", "A shell's centre is the mean energy of the middle 80% of its filled states, over all its element's atoms, and its marks are the means around their 10% and 90% points. Its count includes its share of the bonds, so a formally empty shell has one too.", "Energies are from the valence-band top, and states are counted down to −12 eV, or −17 for K 3p, Y 4d, Np 6d, Te 5s and Te 5p. A shell may have gaps between its marks, so its centre is a mean and needn't be a level. Weight in a distant band can pull a mark far out, and the centre too.", "In reality the 5f states of Np are much changed by spin–orbit coupling and by correlation, which are left out, so their figures are only a rough guide.", "The shares of the highest filled and the lowest empty state are means over any states that are degenerate with them. Those within 0.3 eV can differ, since a flatter band nearby can outweigh that state.", "The rest of the states lies in shells that aren't named, such as most elements' outer s, or in no orbital, as between the atoms. Most metals' empty p shells aren't projected on, so their neighbours' counts and shares take in part of that weight.", "The d shells of Y and Np are wide enough to take in part of the neighbours' states, so their weight in the filled states can be too high.", "These states are calculated without spin–orbit coupling, which would split Te 5p, and could mix or swap the make-up of the band edges.", "The remaining notes are on the crystal's structure and ground state.", "A partly filled 5f shell has several states in r²SCAN, and a calculation can end in one that is up to 0.1 eV per atom above the lowest, with another gap and another ranking of the magnetic orders.", "The ground state's moments on neptunium are the spins alone, without the orbital moments that spin–orbit coupling brings. The real moments on neptunium, and their order, may be quite different, or they may vanish.", "With moments on an open 5f shell, the gap in r²SCAN+rVV10 was typically one to two thirds of HSE06's in our tests, both without spin–orbit coupling, which may narrow them.", "With spin–orbit coupling a gap in r²SCAN+rVV10 is usually too narrow, so it needn't be nearer the real one than the gap without.", "r²SCAN+rVV10 can choose the wrong magnetic order, or give one to a crystal that really has none."], "caution": "The crystal's structure or ground state is in some doubt; see the notes after the results.", "values": {"filled_shells": {"K 3p": {"electrons_per_atom": 6.0, "centre_eV": -14.27, "lower_mark_eV": -14.3, "upper_mark_eV": -14.2}, "Y 4d": {"electrons_per_atom": 1.8, "centre_eV": null, "lower_mark_eV": null, "upper_mark_eV": -1.6}, "Np 6d": {"electrons_per_atom": 1.9, "centre_eV": null, "lower_mark_eV": null, "upper_mark_eV": -1.8}, "Np 5f": {"electrons_per_atom": 4.2, "centre_eV": -0.56, "lower_mark_eV": -1.6, "upper_mark_eV": -0.3}, "Te 5s": {"electrons_per_atom": 1.7, "centre_eV": -10.6, "lower_mark_eV": -10.9, "upper_mark_eV": -10.2}, "Te 5p": {"electrons_per_atom": 4.8, "centre_eV": -2.19, "lower_mark_eV": -3.3, "upper_mark_eV": -1.3}}, "shares_within_0.3_eV_of_the_valence_band_top_percent": {"Np 5f": 71, "Te 5p": 24, "Y 4d": 3, "the rest": 1}, "shares_within_0.3_eV_of_the_conduction_band_bottom_percent": {"Y 4d": 47, "Np 6d": 22, "Np 5f": 11, "Te 5p": 7, "the rest": 13}, "shares_of_the_highest_filled_state_percent": {"Np 5f": 51, "Te 5p": 47, "Y 4d": 1, "the rest": 1}, "shares_of_the_lowest_empty_state_percent": {"Y 4d": 51, "Np 6d": 29, "Te 5p": 6, "the rest": 14}, "other_spins_edge_below_the_valence_band_top_eV": 0.64, "other_spins_edge_above_the_conduction_band_bottom_eV": 0.15, "top_and_bottom_have_opposite_spins": false}, "structure": {"cell": {"a": 7.815, "b": 13.497, "c": 8.502, "beta": 107.73}, "sites": [["K", "2a", 0, 0, 0], ["K", "4g", 0, 0.3352, 0], ["Y", "4h", 0, 0.1667, 0.5], ["Np", "2d", 0, 0.5, 0.5], ["Te", "4i", 0.2311, 0, 0.7129], ["Te", "8j", 0.2415, 0.3305, 0.7138]], "relaxed_in": "r²SCAN+rVV10", "starting_structure": "a calculated one from the Alexandria database"}, "ground_state": {"method": "r²SCAN+rVV10", "program": "our DFT code", "energy_above_hull_meV_per_atom": 0, "magnetic_order": "ferromagnetic", "kind_of_order_is_decided_in_this_method": false}, "notes_on_the_results": {"notes": ["Part of Y 4d lies far down, among the s bands, which pull its lower mark down to −8.9 eV, and can pull its centre too, which comes out at −2.84 eV, so neither is given as a value.", "Part of Np 6d lies far down, among the s bands, which pull its lower mark down to −10.6 eV, and can pull its centre too, which comes out at −3.34 eV, so neither is given as a value.", "The highest energy at which K 3p holds most of the states is −14.21 eV, and the next band begins 2.85 eV above that.", "The remaining notes are on the crystal's structure and ground state.", "The magnetic order is undecided, since the lowest states are too close to rank with confidence.", "The gap depends on the order: in r²SCAN+rVV10 and on the same k-points, another state, with opposed spins and no net moment, has a gap that is 0.20 eV wider."]}, "run_times": {"this_property": ["Our DFT code, r²SCAN+rVV10 single point with density of states (12 atoms, 48 k-points, 567-point k-mesh for the density of states, spin-polarised): 1.8 min on 16 vCPUs (AMD EPYC)."]}}